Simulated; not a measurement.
{"formula": "ZrS2", "space_group": "R-3m", "property": "point defect", "of": {"defect": "Er on Zr's site"}, "method": {"name": "r²SCAN+rVV10 supercell at one k-point, searched from several starting structures in PBEsol, corrected for its size, and set against HSE06's band edges, with the 4f electrons of Er held in the core, as many as Er³⁺ has", "program": "VASP 6.6.1, with our DFT code for the band edges and the permittivity, and pydefect 0.10.1 for the correction", "known_error": "This sort of defect wasn't checked systematically, but donors' levels deeper than 0.1 eV were 0.4 eV from measured ones on average, and anion vacancies' 0.6 eV; any level at which the 4f shell of Er gains or loses an electron is missing, and so is any charge that needs one; formation energies were 0.5 eV off for Schottky and Frenkel pairs, nearly all in halides, and a like calculation of neutral oxygen vacancies was 0.8 eV off."}, "notes": ["Charges from +1 to −1 were calculated, in a supercell of 48 atoms whose images lie 9.7 Å apart. There, at one mean-value k-point, away from Γ, VASP relaxed nine defect structures with PBEsol, and then, with r²SCAN+rVV10, the best at each charge that the defect held. A relaxation stops, often at its first step in the second functional, once it is predicted to gain under 4 meV more in the first or 8 meV in the second, and that gain is counted. One that runs out of steps may have up to 50 meV left. The size correction (after Kumagai and Oba) uses a static permittivity of 6 to 43 by axis.", "The 4f electrons of Er are held in the core, so any band edge, level or trapping that they would bring is left out.", "Only the nearest neighbours are listed, so longer bonds may be left out.", "The remaining notes are on the crystal's structure and ground state.", "The gap in r²SCAN+rVV10 is typically 20 to 30% too narrow, by our tests."], "values": {"host_band_gap_eV": 1.63, "stable_charges": [0, -1], "transition_levels": [{"charges": "0/-1", "above_valence_band_eV": 0.02, "below_conduction_band_eV": 1.61, "kind": "shallow acceptor"}], "formation_energy_with_fermi_level_at_valence_band_top_eV": {"+1": 2.31, "0": 1.77, "-1": 1.79}, "formation_energy_with_fermi_level_in_mid_gap_eV": 0.97, "growth_for_these_energies": {"favours_the_defect": "most", "chemical_potentials_from_elements_at_0_K_eV": {"Er": -5.57, "Zr": -4.62}, "in_equilibrium_with": ["solid ZrS₃ from the Materials Project", "solid Er₂ZrS₅ from the Materials Project"]}}, "structure": {"cell": {"a": 3.676, "c": 35.553}, "sites": [["Zr", "6c", 0, 0, 0.0824], ["S", "6c", 0, 0, 0.2104], ["S", "6c", 0, 0, 0.3752]], "relaxed_in": "r²SCAN+rVV10", "starting_structure": "a calculated one from the Alexandria database"}, "ground_state": {"method": "r²SCAN+rVV10", "program": "our DFT code", "energy_above_hull_meV_per_atom": 0, "magnetic_order": "none"}, "notes_on_the_results": {"notes": ["Aligned by the mean electrostatic potential, HSE06's valence-band top lies 0.31 eV below r²SCAN+rVV10's, and its conduction-band bottom 0.19 eV above r²SCAN+rVV10's, whose gap is 1.13 eV with the supercell's settings. Unless it is said below, a deep level stays put while those edges move, so its depth changes by that edge's shift.", "The level (0/−1) is shallow: no deeper state of its hole was found by a search that began in PBEsol, and a hydrogen-like model with a calculated band mass of 0.83 free-electron masses binds it by roughly 0.024 eV. No positive state was found to be stable in the gap (though the crossing (+1/−1) lies only 0.26 eV inside the valence band).", "At a charge of −1, it has 6 S at 2.66 Å, where Zr had 6 S at 2.57 Å.", "At a charge of +1 it or the atoms near it can rearrange, but the best such structure that was found misses being stable by 0.55 eV where it comes nearest: it has 6 S at 2.52 to 2.70 Å, where Zr had 6 S at 2.57 Å, and lies 0.4 Å off the site, and two S have formed a bond of 2.22 Å."]}, "run_times": {"this_property": ["Our DFT code, r²SCAN single point, 2 runs (6 atoms): 6 s (100 k-points) and 7 s (338 k-points) on 4 vCPUs (AMD EPYC).", "Our DFT code, r²SCAN single point with band energies, 3 runs (6 atoms, 100 k-points): from 5 s (bands at 8 k-points) to 9 s (bands at 61 k-points) on 4 vCPUs (AMD EPYC), summing to 20 s.", "Our DFT code, HSE06 single point with band energies, 2 runs (6 atoms, 121 k-points): 61 s (bands at 1 k-point) and 64 s (bands at 2 k-points) on 16 vCPUs (Intel Xeon).", "Our DFT code, r²SCAN single point with band energies (6 atoms, 128 k-points, bands at 4 k-points): 9 s on 4 vCPUs (Intel Xeon).", "Our DFT code, r²SCAN DFPT Γ-point phonons, permittivity and Born charges with their ground state (6 atoms, 121 k-points, 392-point k-mesh for the density and further k-points of its own for the field's response): 33 s on 16 vCPUs (Intel Xeon).", "pydefect, finite-size charge corrections, 12 runs: 2 to 3 s each on 4 vCPUs (Intel Xeon), summing to 27 s.", "Its runs, timed or not, include those on the perfect crystal, and any on an element, but not those behind its hull of competing phases."]}}